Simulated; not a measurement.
{"material": "amorphous Ta₇₀Ti₃₀ oxide", "family": "amorphous high-κ oxides", "design": {"base": "Ta", "second": "Ti", "second_percent": 30, "third": null, "third_percent": 0, "fourth": null, "fourth_percent": 0, "nitrogen": 0}, "nominal_atomic_percent": {"O": 70.15, "Ta": 20.9, "Ti": 8.96}, "method": "One cell of this glass, which learned potentials quenched from the melt and DFT then relaxed. One cell's values scatter about the glass's. Springs kept the hot anions from pairing. So fast a quench leaves more disorder than a real glass has, and the composition may really crystallise or unmix. VASP then calculated the cells in r²SCAN+rVV10 at one k-point, without spin. A learned potential proposes how the ions follow a strain or a field, and directions in which it slides are pinned. That can leave one cell's modulus a fifth too high. The moduli are Voigt's averages, an upper bound. Neighbours are counted within 1.32 times the cation's usual distance to its three nearest anions, and their means are over the cations. The mean bond length averages each kind of bond's median. The formation energy is from the elements' crystals and molecules, with no correction. The electrons' responses are plain r²SCAN's. The spectrum is of independent electrons on a finer mesh, with the empty bands raised by HSE06's shift. Tauc's line is fitted where α is 30,000 to 200,000 per cm, and no gap is given where it ends well below the cells' lowest transitions. The index is at 633 nm, from ε∞ in a finite field, with that spectrum's dispersion.", "check_against_measurements": {"summary": "Against measurements on dense films and bulk glasses of oxides and oxynitrides, this method's mean error, and its root-mean-square error in a change, were: density 1% low and 5% (45 cases); Young's modulus 18% low and 21% (29 cases); index 1% high and 3% (34 cases); dielectric constant κ 3% low and 37% (76 cases); Tauc gap 13% low and 23% (31 cases, and 1 with no value). Over amorphous materials of all sorts, they were 1% high and 2% for 50 bond lengths, and 1% high and 13% for 53 coordination numbers. No formation energy or thermal conductivity was compared.", "properties": {"density": {"bar": "met", "least_change_taken_as_resolved": "12%"}, "Young's modulus": {"bar": "missed, with an error in a change of 21% (23% among films), against a bar of 11% and 64% for predicting no change", "least_change_taken_as_resolved": "26%"}, "refractive index": {"bar": "missed, with an error in a change of 4.1% among films, against a bar of 3.5% and 19% for predicting no change", "least_change_taken_as_resolved": "7%"}, "dielectric constant κ": {"bar": "missed, with an error in a change of 37% (45% among films), against a bar of 15% and 90% for predicting no change", "least_change_taken_as_resolved": "57%"}, "Tauc gap": {"bar": "missed, with an error in a change of 23%, against a bar of 9% and 39% for predicting no change", "least_change_taken_as_resolved": "26%"}, "mean bond length": {"bar": "missed, with an error in a change of 2.7% among films, against a bar of 2% and 22% for predicting no change", "least_change_taken_as_resolved": "4%"}, "mean coordination number": {"bar": "missed, with an error in a change of 13% (15% among films), against a bar of 10% and 69% for predicting no change", "least_change_taken_as_resolved": "17%"}}}, "atoms_in_the_cell": {"O": 73, "Ta": 22, "Ti": 9}, "density_g_per_cm3": 6.723, "youngs_modulus_gpa": 98.896, "mean_coordination": 5.548, "mean_bond_length_angstrom": 1.942, "formation_energy_ev_per_atom": -3.073, "static_dielectric_constant": 23.19, "refractive_index": 2.181, "tauc_gap_ev": 4.381, "bulk_modulus_gpa": 86.624, "shear_modulus_gpa": 37.755, "electronic_dielectric_constant": 4.54, "hse06_gap_between_levels_at_gamma_ev": 4.475, "failures": [], "structure_from_the_learned_potential": {"cubic_cell_side_angstrom": 11.184, "positions_angstrom": {"O": [[1.952, 6.489, 6.187], [7.734, 1.113, 9.443], [4.553, 1.053, 0.575], [11.081, 7.011, 9.221], [2.576, 10.244, 5.828], [10.336, 10.974, 0.985], [1.949, 0.044, 0.281], [1.709, 3.352, 4.364], [8.323, 6.542, 9.646], [1.793, 8.544, 8.327], [10.775, 1.805, 10.097], [8.434, 9.42, 3.025], [9.242, 8.755, 8.592], [7.794, 4.145, 5.163], [6.296, 2.146, 3.205], [1.429, 2.104, 7.891], [7.078, 5.815, 0.892], [6.012, 8.518, 2.108], [5.622, 5.991, 6.468], [1.657, 5.969, 3.409], [6.836, 10.048, 9.506], [10.067, 2.728, 4.212], [1.437, 0.252, 3.27], [4.872, 1.371, 9.253], [5.961, 7.628, 10.575], [10.434, 5.891, 4.823], [4.342, 4.867, 4.092], [3.371, 9.321, 2.204], [6.995, 8.048, 7.789], [6.661, 2.333, 0.087], [8.518, 8.997, 0.223], [3.624, 1.092, 6.73], [6.326, 4.56, 9.732], [8.155, 3.814, 2.545], [10.692, 8.225, 6.357], [10.226, 6.181, 0.307], [3.777, 4.875, 10.166], [8.443, 10.248, 6.767], [6.034, 0.511, 6.667], [6.423, 6.188, 3.892], [0.607, 7.808, 1.484], [4.141, 7.419, 8.493], [6.89, 11.019, 0.941], [2.127, 4.449, 1.416], [1.444, 8.621, 4.144], [0.713, 1.084, 5.555], [4.965, 8.76, 5.502], [0.086, 9.453, 10.128], [8.693, 0.952, 2.685], [8.731, 6.819, 2.568], [5.168, 3.302, 6.027], [8.07, 1.461, 5.472], [4.296, 10.941, 4.17], [8.839, 4.127, 11.027], [9.128, 3.978, 8.699], [5.119, 4.25, 1.217], [1.513, 6.068, 11.045], [8.924, 6.278, 6.961], [3.623, 2.621, 2.592], [10.633, 4.825, 2.277], [7.785, 8.129, 5.132], [2.734, 8.45, 10.824], [2.225, 2.43, 10.647], [0.432, 4.294, 9.522], [9.685, 1.533, 7.663], [4.673, 9.704, 7.731], [4.201, 6.762, 1.01], [0.377, 2.153, 1.931], [4.576, 10.025, 10.634], [10.736, 3.928, 6.753], [2.665, 11.014, 8.91], [0.337, 10.668, 7.636], [6.947, 2.659, 7.857]], "Ta": [[10.98, 2.828, 8.317], [4.527, 8.6, 0.932], [8.028, 0.8, 7.228], [7.294, 7.69, 3.327], [0.388, 1.066, 0.414], [7.579, 3.189, 9.661], [0.545, 1.966, 3.916], [9.922, 5.575, 9.713], [0.89, 7.902, 10.841], [6.163, 0.409, 10.422], [5.292, 7.76, 7.059], [8.161, 2.337, 3.81], [8.584, 10.489, 1.592], [5.482, 5.696, 11.108], [3.386, 9.188, 9.049], [2.874, 4.286, 3.222], [7.694, 8.384, 9.863], [8.786, 8.221, 6.712], [2.577, 10.105, 3.801], [8.85, 5.168, 1.519], [5.289, 2.468, 1.664], [0.797, 7.056, 5.037]], "Ti": [[1.733, 0.478, 6.968], [9.436, 4.881, 5.909], [5.937, 4.797, 5.187], [4.501, 10.643, 5.955], [0.76, 5.888, 1.709], [2.2, 4.366, 10.644], [3.183, 0.923, 10.379], [0.004, 9.075, 8.304], [5.158, 2.026, 7.278]]}}, "structure_relaxed_by_dft": {"cubic_cell_side_angstrom": 11.128, "positions_angstrom": {"O": [[1.95, 6.422, 6.331], [7.7, 1.114, 9.442], [4.53, 1.091, 0.542], [0.004, 7.01, 9.042], [2.575, 10.177, 5.804], [10.252, 10.919, 1.022], [1.917, 0.008, 0.317], [1.796, 3.244, 4.424], [8.078, 6.511, 9.576], [1.805, 8.592, 8.07], [10.656, 1.818, 10.09], [8.268, 9.445, 3.115], [9.181, 8.731, 8.621], [7.847, 4.139, 5.183], [6.321, 2.397, 3.264], [1.471, 2.077, 7.93], [6.988, 5.733, 0.827], [5.896, 8.448, 2.103], [5.67, 5.934, 6.424], [1.742, 5.841, 3.591], [6.724, 10.006, 9.42], [10.093, 2.824, 4.253], [1.356, 0.196, 3.25], [4.854, 1.384, 9.185], [5.836, 7.6, 10.538], [10.35, 5.864, 4.903], [4.385, 4.849, 4.091], [3.251, 9.216, 2.177], [6.97, 7.997, 7.726], [6.659, 2.372, 0.102], [8.383, 8.994, 0.269], [3.614, 1.073, 6.674], [6.224, 4.483, 9.631], [8.336, 3.902, 2.415], [10.657, 8.213, 6.34], [10.051, 6.442, 0.008], [3.675, 4.807, 10.102], [8.432, 10.157, 6.67], [6.013, 0.472, 6.603], [6.474, 6.066, 3.796], [0.538, 7.724, 1.605], [4.12, 7.313, 8.454], [6.797, 11.026, 0.985], [2.229, 4.398, 1.472], [1.468, 8.498, 4.195], [0.716, 1.041, 5.581], [5.004, 8.671, 5.399], [0.108, 9.402, 10.1], [8.637, 1.045, 2.656], [8.676, 6.899, 2.407], [5.171, 3.273, 6.006], [8.094, 1.453, 5.372], [4.262, 10.849, 4.107], [8.831, 4.227, 10.765], [9.04, 3.946, 8.451], [5.007, 4.216, 1.21], [1.47, 6.006, 11.097], [9.178, 6.227, 7.285], [3.677, 2.462, 2.666], [10.658, 4.972, 2.061], [7.845, 7.86, 5.128], [2.584, 8.33, 10.713], [2.112, 2.382, 10.654], [0.346, 4.331, 9.472], [9.652, 1.531, 7.608], [4.614, 9.59, 7.646], [4.099, 6.669, 0.994], [0.392, 2.178, 1.962], [4.473, 9.974, 10.596], [10.849, 3.884, 6.714], [2.659, 10.948, 8.872], [0.285, 10.67, 7.649], [6.971, 2.576, 7.75]], "Ta": [[10.951, 2.793, 8.325], [4.42, 8.519, 0.9], [8.002, 0.835, 7.103], [7.233, 7.646, 3.285], [0.374, 1.076, 0.456], [7.544, 3.173, 9.567], [0.567, 1.934, 3.95], [9.747, 5.665, 9.312], [0.644, 7.756, 10.853], [6.111, 0.427, 10.367], [5.265, 7.699, 7.002], [8.215, 2.51, 3.751], [8.487, 10.488, 1.651], [5.379, 5.66, 10.997], [3.317, 9.051, 9.003], [2.965, 4.133, 3.24], [7.611, 8.371, 9.824], [8.757, 8.245, 6.696], [2.532, 10.019, 3.787], [8.867, 5.307, 1.301], [5.328, 2.469, 1.662], [0.826, 6.967, 5.135]], "Ti": [[1.747, 0.446, 6.99], [9.464, 4.823, 6.052], [5.965, 4.74, 5.144], [4.499, 10.546, 5.892], [0.98, 5.916, 1.879], [2.1, 4.325, 10.615], [3.122, 0.875, 10.354], [0.018, 9.049, 8.273], [5.112, 1.989, 7.23]]}}, "run_times": ["melt and quench on the learned potential PET-MAD-S 1.6, 6 runs (97 to 104 atoms): 3,401 to 8,695 s each on 4 vCPUs (AMD EPYC, Intel Xeon).", "r²SCAN+rVV10 relaxation in VASP, 6 runs (97 to 104 atoms): 740 to 1,775 s each on 16 vCPUs (AMD EPYC, Intel Xeon).", "r²SCAN response to a field in VASP, 4 runs (97 to 104 atoms): 1,808 to 2,988 s each on 16 vCPUs (AMD EPYC).", "r²SCAN response to a field in VASP (again, by damped steps, as the Born charges had missed their sum rule) (97 atoms): 1,974 s on 16 vCPUs (Intel Xeon).", "r²SCAN+rVV10 force constants in VASP, 4 runs (97 to 104 atoms): 536 to 930 s each on 16 vCPUs (AMD EPYC, Intel Xeon).", "r²SCAN+rVV10 elastic constants in VASP, 6 runs (97 to 104 atoms): 942 to 1,780 s each on 16 vCPUs (AMD EPYC, Intel Xeon).", "HSE06 levels in VASP, 4 runs (97 to 104 atoms): 208 to 321 s each on 16 vCPUs (AMD EPYC, Intel Xeon).", "r²SCAN optical spectrum in VASP, 4 runs (97 to 104 atoms): 581 to 974 s each on 16 vCPUs (AMD EPYC, Intel Xeon)."]}